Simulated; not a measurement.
{"step": "RuCl4* + AlCl3* → AlCl4* + RuCl3*", "face": "RuAl(110)", "about": "Part of a network of reactions for the thermal atomic layer deposition of RuAl on itself. The slab was cut from the crystal at rev-vdW-DF2's lattice (a = 2.993 Å), and is 6.3 Å thick, with its lowest 50% of atoms held and Al and Ru outermost. In rev-vdW-DF2 its surface energy is 42% above that of the lowest face that was tried, (100), at chemical potentials midway between those of the film's equilibria with its two neighbouring solids. In rev-vdW-DF2's tests of this slab with Cl, CO and an adatom, a finer k-mesh than the energies' moved an energy of adsorption by up to 0.007 eV (0.4%), a wider cell (where the site was the same) by 0.01 eV (0.6%), and more held layers by 0.05 eV (2.7%), where the percentages are of those energies' mean size. The clean slab has no moment in rev-vdW-DF2, but r²SCAN+rVV10 has a magnetic state that is 1 meV an atom lower, which isn't used.", "method": "Plane-wave PAW DFT in our DFT code. rev-vdW-DF2 made the structures and vibrations, from starts that learned potentials proposed, and r²SCAN+rVV10, optB88-vdW and RPBE are single points on those structures. optB88-vdW is close kin to rev-vdW-DF2, so their agreement shows little, and RPBE has no dispersion, so it binds large fragments too weakly. A star marks what is adsorbed. Each fragment is alone in its cell on a clean face, where a film that grows is crowded and rough. Energies are electronic, with no zero-point energy unless they say so. The slab is Al56Ru56, with its lowest 56 atoms held, in a cell of 1.77 nm² by 22.5 Å, with a dipole correction. Its k-mesh is 2×2 shifted for structures and 3×3 shifted for energies, which are extrapolated from a Gaussian smearing of 0.2 eV. Each energy had a search for lower electronic states. rev-vdW-DF2's also tested for a magnet, and the other methods have spin only where it found one. Wavenumbers are with the slab held still, so by the reduced mass the stretch of a bond to one of its atoms is too low, by up to about half where that atom is much the lighter. Reactants and products are each at their lowest found, and apart, from runs that aren't among those timed here. For a metal complex that any cycle doses, a whole silane, H2, O2, O3 and N2O, that is only among the forms in which it lands from the gas. Atoms count as bonded within 1.22 times the sum of their covalent radii plus 0.1 Å, and hollows of different stacking aren't told apart.", "search": "The learned potential PET-MAD began 36 scans and 80 guesses with the bonds half made, and refined the lowest, which it also tried at 24 other places. Another learned potential climbed from 32 copies of the lowest tops. DFT tried 4 of the lowest paths, and a lower one may exist. Moves between sites and conformers are taken to be faster than the step. One calculator jumped between all these structures, which is the likely cause of any warning on its trajectory's energy.", "known_errors": ["Against 15 barriers of small molecules on Ru, Rh, Ir and NiAl, derived from measurements (three are those of functionals that match molecular beams, one of them RPBE), the mean absolute error was 0.41 eV (46% of the mean size) in rev-vdW-DF2, 0.50 (55%) in r²SCAN+rVV10, 0.35 (39%) in optB88-vdW and 0.16 (18%) in RPBE. On average rev-vdW-DF2 put the 7 from the gas 0.56 eV (77%) too low, the 5 splittings on the surface 0.29 eV (31%) too low and the 3 recombinations 0.28 eV (22%) too high. In rev-vdW-DF2, 29 differences between them of over 0.2 eV (0.87 on average) were 58% off, and 86% had the right sign. So rev-vdW-DF2 missed our pass mark (0.2 eV and 25%, with differences under 50% off and 85% right in sign). RPBE met it. Trends between faces are barely tested. No measured case had a halogen, a precursor or a large ligand, or was on Mo or a silicide.", "In all 26 whole reactions that were checked against tabulated enthalpies (of metal halides, carbonyls and RuO₄), all four methods put the way from the gaseous precursor to the film too far uphill, by a mean 1.6 to 1.9 eV a molecule (47% to 57% of the mean size). Their spread doesn't show this error, and how it's shared among the steps is unknown.", "A random 162 steps were searched again on PET-MAD alone, about three times as hard and from another seed. In rev-vdW-DF2 its top was over 0.1 eV lower (about 14% of a typical barrier) in 24, and that much higher in 11. Only 10 of the lower ones were converged saddles that lead to the products, and those were at most 0.5 eV lower.", "As a test of the program alone, VASP made r²SCAN+rVV10 single points on the same structures for 1099 steps of smaller fragments without spin. Its barriers differed from our DFT code's by a mean 0.004 eV (0.6% of their mean size), and by at most 0.03."], "outcome": "On the lowest proposed path DFT couldn't converge this step's saddle, so the barrier is only an estimate, which may be too high or too low. The top is no stationary point: DFT relaxed it with its reacting coordinates held where PET-MAD's path was highest, and with springs on any other bond within the adsorbate that was about to part. ", "reaction_energy_eV": {"rev-vdW-DF2": 0.87, "r²SCAN+rVV10": 0.97, "optB88-vdW": 0.83, "RPBE": 0.84, "range": "0.14 eV, 16% of their mean size (0.14 eV without RPBE)", "signs": "agree"}, "in_rev-vdW-DF2": {"apart": {"RuCl4*": "Ru to 1 Al; Cl to 1 Ru (×4)", "AlCl3*": "Al to 1 Al and 2 Ru; Cl to 1 Ru (×2)", "AlCl4*": "Cl to 1 Ru (×2); Cl to 1 Al", "RuCl3*": "Ru to 2 Al and 2 Ru; Cl to 1 Ru; Cl to 2 Ru (×2)"}, "at_the_top": {"bonds_to_the_slab_Å": {"Ru1–Al(s)": [2.36], "Ru1–Ru(s)": [2.36, 2.86], "Cl2–Ru(s)": [2.39], "Cl3–Ru(s)": [2.57], "Cl3–Al(s)": [2.58, 2.61], "Cl4–Ru(s)": [2.44], "Cl5–Al(s)": [2.52], "Cl5–Ru(s)": [2.62], "Al6–Ru(s)": [2.52, 2.99], "Al6–Al(s)": [2.73], "Cl7–Ru(s)": [2.48], "Cl7–Al(s)": [2.62], "Cl9–Ru(s)": [2.5]}, "own_bonds_Å": {"Ru1–Cl2": 2.32, "Ru1–Cl4": 2.69, "Ru1–Cl5": 2.4, "Cl3–Al6": 2.64, "Al6–Cl7": 2.66, "Al6–Cl8": 2.12, "Al6–Cl9": 2.23}, "bader_charge_e": -2.24, "bader_charges_e": {"Ru1": 0.03, "Cl2": -0.43, "Cl3": -0.72, "Cl4": -0.51, "Cl5": -0.58, "Al6": 2.1, "Cl7": -0.66, "Cl8": -0.79, "Cl9": -0.69}, "work_function_eV": {"clean": 4.91, "with_it": 5.41}, "d_band_centre_of_the_bonded_atoms_when_clean_eV": -0.83, "largest_move_of_a_slab_atom_Å": 0.24, "wavenumbers_cm-1": "22 41 52 57 71 83 90 93 99 109 118 119 130 141 149 163 184 192 193 204 213 222 234 248 308 375 514"}}, "notes": ["Whatever has over nine atoms other than H, or touched its own image, is in a wider cell than the rest. Each energy is taken against its own cell's clean slab.", "Past the top further bonds part, to give AlCl3* + RuCl2* + 2 Cl*, so the path doesn't end at the equation's products, and any backward rate follows only from detailed balance.", "In rev-vdW-DF2 the top lies below the reactants or the products, so the barrier is only the rise to the higher of those."], "run_times": ["a search for a fragment's poses with the learned potential PET-MAD (117 atoms): 1,059 s on 16 vCPUs (Intel Xeon).", "a search for a step's saddles with the learned potential PET-MAD (121 atoms): 4,475 s on 16 vCPUs (Intel Xeon).", "rev-vdW-DF2 search for a saddle and its ends in our DFT code, with the learned potential PET-MAD choosing the steps (121 atoms): 5,355 s on 16 vCPUs (AMD EPYC).", "rev-vdW-DF2 relaxation of a slab in our DFT code (112 atoms): 59 s on 16 vCPUs (Intel Xeon).", "rev-vdW-DF2 single point on a slab in our DFT code, with a search for lower electronic states, 3 runs (112 to 121 atoms): 27 to 561 s each on 16 vCPUs (AMD EPYC, Intel Xeon).", "r²SCAN+rVV10 single point on a slab in our DFT code, with a search for lower electronic states, 2 runs (112 to 121 atoms): 344 to 475 s each on 16 vCPUs (Intel Xeon).", "optB88-vdW single point on a slab in our DFT code, with a search for lower electronic states, 2 runs (112 to 121 atoms): 58 to 89 s each on 16 vCPUs (AMD EPYC, Intel Xeon).", "RPBE single point on a slab in our DFT code, with a search for lower electronic states, 2 runs (112 to 121 atoms): 52 to 66 s each on 16 vCPUs (AMD EPYC).", "searches for saddles and their ends with a learned potential, and not DFT (121 atoms): 26 s on one shared H100.", "rev-vdW-DF2 force constants of an adsorbate by finite differences in our DFT code, 2 runs (121 atoms): 829 to 842 s each on 16 vCPUs (Intel Xeon)."]}